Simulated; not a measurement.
{"formula": "VS2", "space_group": "C2/m", "property": "band gap", "method": {"name": "HSE06, without phonons or spin–orbit coupling", "program": "dft", "known_error": "In our tests HSE06 left no gap in two magnets that are measured to have one of about 1 eV or more."}, "notes": ["The calculation keeps the crystal's symmetry, so it could miss a gap that needs orbitals or charges to order, or atoms to pair.", "The remaining notes are on the crystal's structure and ground state.", "r²SCAN+rVV10 can give a metal moments that are too large, or that the real one lacks, and can choose the wrong order."], "caution": "Some of these results are doubtful; see the notes after them.", "values": {"band_gap_eV": 0.0}, "structure": {"cell": {"a": 12.029, "b": 3.243, "c": 5.632, "beta": 99}, "sites": [["V", "4i", 0.2498, 0, 0.2434], ["S", "4i", 0.1282, 0, 0.8761], ["S", "4i", 0.3685, 0, 0.6226]], "relaxed_in": "r²SCAN+rVV10", "starting_structure": "a calculated one from the Materials Project"}, "ground_state": {"method": "r²SCAN+rVV10", "program": "dft", "energy_above_hull_meV_per_atom": 34, "band_gap_eV": 0.0, "magnetic_order": "ferromagnetic", "kind_of_order_is_decided_in_this_method": false}, "notes_on_the_results": {"notes": ["The valence and conduction bands overlap, by at least 0.53 eV.", "It isn't counted as a half-metal in HSE06: the minority spin has a gap of 0.31 eV, but the Fermi level lies at or beyond its lower edge.", "HSE06's state is the lower of two that were found with the d or f orbitals filled differently, by 4 meV per atom.", "The remaining notes are on the crystal's structure and ground state.", "The crystal's relaxation began in space group R-3m with 3 atoms in the primitive cell, and didn't keep that symmetry.", "Another structure of this formula, one from the Materials Project in space group P6_3/mmc, lies 20 meV per atom below the crystal.", "The ground state's bands, in r²SCAN+rVV10, touch or overlap only slightly, and that functional can close a real gap."]}, "run_times": {"this_property": ["HSE06 single point with band energies, 2 runs (6 atoms, 162 k-points, bands at 13 k-points, spin-polarised): 46 to 48 s each on 16 vCPUs (AMD EPYC).", "PBEsol+U single point, 6 runs (6 atoms, 25 k-points, spin-polarised): 6 to 7 s each on 4 vCPUs (AMD EPYC), summing to 37 s.", "PBEsol+U search for the lowest filling of the orbitals (6 atoms, 25 k-points, spin-polarised, light settings): 55 s on 4 vCPUs (AMD EPYC).", "Together these used 31 vCPU-minutes."]}}